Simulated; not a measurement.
{"formula": "Ba2CaCo2O6", "space_group": "R-3m", "property": "dielectric response", "method": {"name": "r²SCAN+U (U = 2.3 eV on Co) finite displacements for the vibrations and the Born charges, by forces and Berry phases, and HSE06 perturbation theory for the electronic permittivity, at 0 K, in its magnetic order and averaged over that order's domains", "program": "dft", "known_error": "In our tests of this method on magnetic insulators in which HSE06 gave a value, most of them with a U, the electronic permittivity was typically 5% from the measured one (12 crystals, whose mean errors reached 10%), and the static one typically 7% (15, many measured at room temperature, whose mean errors reached 21%)."}, "notes": ["Perturbation theory here doesn't take r²SCAN with spin, so the electronic permittivity is HSE06's, on the same structure.", "The indices and the reflectance, at normal incidence, hold well below the gap and above the vibrations, and the polarisability is by Clausius and Mossotti's relation. A single permittivity is a mean over directions, and the single index and the reflectance follow from the mean electronic permittivity. The principal indices are listed lowest first, and the birefringence is their spread.", "Tensors have x along a and y in the plane of a and b, and a Born tensor is that of the atom at its site's listed position, with a row for each direction of the field.", "The listed frequencies are harmonic, at Γ and transverse, with each degenerate set given once, and a negative one is imaginary. Stability away from Γ wasn't calculated.", "The remaining notes are on the crystal's structure and ground state.", "In our tests on oxides, the gap in r²SCAN with a U missed measured ones by 0.5 eV on average, and was about as often too wide as too narrow.", "r²SCAN+U can choose the wrong magnetic order, or give one to a crystal that really has none."], "structure": {"cell": {"a": 5.995, "c": 17.656}, "sites": [["Ba", "6c", 0, 0, 0.2106], ["Ca", "3a", 0, 0, 0], ["Co", "6c", 0, 0, 0.4187], ["O", "18h", 0.1639, 0.8361, 0.089]], "relaxed_in": "r²SCAN+U (U = 2.3 eV on Co)", "starting_structure": "a calculated one from the Alexandria database"}, "values": {"static_permittivity": null, "electronic_permittivity": 3.79, "ionic_permittivity": null, "refractive_index": 1.95, "principal_refractive_indices": [1.786, 2.022, 2.022], "birefringence": 0.236, "reflectance_below_the_gap": 0.103, "electronic_polarisability_Å3_per_formula_unit": 21.1, "static_permittivity_tensor": null, "electronic_permittivity_tensor": [[4.09, 0, 0], [0, 4.09, 0], [0, 0, 3.19]], "born_charges_e": [{"site": "Ba", "mean": 2.81, "tensor": [[2.98, 0, 0], [0, 2.98, 0], [0, 0, 2.49]]}, {"site": "Ca", "mean": 2.89, "tensor": [[2.9, 0, 0], [0, 2.9, 0], [0, 0, 2.87]]}, {"site": "Co", "mean": 1.94, "tensor": [[2.58, 0, 0], [0, 2.58, 0], [0, 0, 0.67]]}, {"site": "O", "mean": -2.07, "tensor": [[-2.75, 0.72, 0.06], [0.72, -1.92, -0.03], [-0.07, 0.04, -1.53]]}], "infrared_active_frequencies_cm-1": [66, 114, 183, 211, 230, 307, 314, 701, 740], "permittivity_that_each_adds": null, "other_optical_frequencies_cm-1": [-122, -57, 51, 92, 93, 154, 228, 256, 351, 700, 764], "highest_polar_longitudinal_frequency_cm-1": 795}, "ground_state": {"method": "r²SCAN+U", "program": "dft", "energy_above_hull_meV_per_atom": 82, "magnetic_order": "antiferromagnetic"}, "notes_on_the_results": {"notes": ["The static permittivity is too unsure to count as a result. A vibration at Γ is imaginary, at 122i cm⁻¹, so in r²SCAN+U the crystal would distort, unless zero-point motion or heat holds it. The ions' response holds only at a minimum. Moving the atoms along the vibration at 122i cm⁻¹ would lower the space group to R-3. As calculated, the static permittivity would be 33.4 in the plane of a and b and 8.42 along c, with a mean of 25.1.", "The lowest optical vibration's kinetic energy is 100% O, and the highest one's 100% O.", "The structure's symmetry forbids piezoelectricity.", "For comparison, the crystal was relaxed again and calculated wholly in PBEsol, with a U of 3.32 eV on Co. Its volume there is 2.4% smaller. Its gap on the k-mesh is then 1.46 eV. That gives a mean electronic permittivity of 4.74 and no firm static one, with the lowest vibration at 126i cm⁻¹. That relaxation, and any run in PBEsol with phonons or Berry phases, count in this record's times, but not in its values."]}, "run_times": {"this_property": ["r²SCAN+U finite-difference Γ-point phonons with their ground state (22 atoms, 48 k-points, spin-polarised): 2.8 min on 16 vCPUs (AMD EPYC).", "r²SCAN+U single point with Berry-phase polarisation, 21 runs (22 atoms, 100 k-points, spin-polarised): 9 to 70 s each on 16 vCPUs, summing to 11 min.", "HSE06 single point (22 atoms, 12 k-points, spin-polarised): 4.2 min on 16 vCPUs (Intel Xeon).", "HSE06 DFPT permittivity and Born charges with their ground state (22 atoms, 12 k-points, further k-points of its own for the field's response, spin-polarised): 4.9 min on 32 vCPUs (Intel Xeon).", "PBEsol+U single point, 4 runs (22 atoms, spin-polarised): from 10 s (18 k-points, light settings) to 28 s (36 k-points) on 4 vCPUs (AMD EPYC), summing to 73 s.", "PBEsol+U single point (22 atoms, 120 k-points, spin-polarised): 16 s on 16 vCPUs (AMD EPYC).", "PBEsol+U search for the lowest filling of the orbitals, 2 runs (22 atoms, 8 k-points, spin-polarised, light settings): 12 to 15 s each on 4 vCPUs (AMD EPYC).", "PBEsol+U relaxation (22 atoms, 36 k-points, spin-polarised, 6 steps): 24 s on 16 vCPUs (AMD EPYC).", "PBEsol+U single point with band energies, 2 runs (22 atoms, 120 k-points, spin-polarised): 28 s (bands at 55 k-points) and 44 s (bands at 86 k-points) on 16 vCPUs (AMD EPYC).", "PBEsol+U DFPT Γ-point phonons, permittivity and Born charges with their ground state (22 atoms, 60 k-points, further k-points of its own for the field's response, spin-polarised): 3.2 min on 16 vCPUs (Intel Xeon).", "Together these used 8.8 vCPU-hours."]}}